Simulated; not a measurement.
{"formula": "Ni4Pt5", "space_group": "I4/mmm", "property": "plasma frequency and Fermi velocity", "method": {"name": "r²SCAN", "program": "The DFT code and BoltzTraP2 26.3.1", "known_error": "In our tests on 28 metals, its plasma frequencies missed the measured ones by 13% in the median and were mostly too high, most of all in the magnets Fe and FeSn, at 1.7 and 2.6 times the measured."}, "notes": ["BoltzTraP2 interpolated the bands from 430 irreducible k-points. The sums over the Fermi surface are at 300 K, without spin–orbit coupling. The plasma frequency is Drude's, unscreened. All electrons are taken to have one mean free path λ, which isn't calculated. Correlations that make electrons heavier are left out.", "These are the figures of the magnetic order that is given, and can change much with that order.", "The remaining notes are on the crystal's structure and ground state.", "r²SCAN can give a metal moments that are too large, or that the real one lacks, and can choose the wrong order."], "values": {"plasma_frequency_eV": 5.67, "rms_fermi_velocity_1e5_m_per_s": 3.68, "resistivity_times_mean_free_path_1e-16_ohm_m2": 7.24, "lowest_plasma_frequency_eV": 5.45, "highest_plasma_frequency_eV": 5.77, "resistivity_times_mean_free_path_along_best_axis_1e-16_ohm_m2": 7.23, "resistivity_times_mean_free_path_along_worst_axis_1e-16_ohm_m2": 7.26, "spin_polarisation_of_current_percent": 31}, "structure": {"cell": {"a": 8.08, "c": 3.707}, "sites": [["Ni", "8h", 0.3325, 0.3325, 0], ["Pt", "2a", 0, 0, 0], ["Pt", "8i", 0.3255, 0, 0]], "relaxed_in": "r²SCAN", "starting_structure": "a calculated one from the Alexandria database"}, "ground_state": {"method": "r²SCAN", "program": "dft", "energy_above_hull_meV_per_atom": 41, "magnetic_order": "ferromagnetic"}, "notes_on_the_results": {"notes": ["The plasma frequency is 5.77 eV in the ab plane and 5.45 along c, with a root mean square of 5.67.", "The resistivity times λ is 7.23 × 10⁻¹⁶ Ω m² in the ab plane and 7.26 along c, with a harmonic mean of 7.24.", "The mean plasma frequency is 4.59 eV for the majority spin and 3.33 eV for the minority spin, which add in squares. In these sums the two spins have 0.17 and 1.05 states per eV and atom, with root-mean-square velocities of 7.87 and 2.34 × 10⁵ m/s. With one relaxation time, the current's spin polarisation is 31%, in favour of the majority spin."]}, "run_times": {"this_property": ["r²SCAN single point with band energies, 5 runs (9 atoms, 1,080 k-points, spin-polarised): from 18 s (bands at 78 k-points) to 32 s (bands at 430 k-points) on 16 vCPUs (AMD EPYC), summing to 2.1 min.", "BoltzTraP2, band interpolation and Boltzmann transport, 3 runs (9 atoms, 19 bands): from 28 s (210 irreducible k-points) to 31 s (78 irreducible k-points) on 4 vCPUs (Intel Xeon), summing to 87 s.", "Together these used 39 vCPU-minutes."]}}